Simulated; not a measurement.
{"film": "amorphous InGaZnO₄ (cooled at 3 K/ps)", "defect": "one added H", "series": "Added H atoms in amorphous InGaZnO₄ (cooled at 3 K/ps), from site to site", "method": "Plane-wave PAW DFT in our DFT code, at the one k-point (¼, ¼, ¼) and at the film's own fixed lattice. r²SCAN found the structures, with the middle of a smooth cutoff at 330 eV in the searches and then at 540 eV. HSE06, DD-PBE0 and HISS are single points at those structures, at 510 eV. DD-PBE0 has 1/ε∞ = 0.275 of exact exchange, by the film's calculated ε∞, and HISS is a double range-separated hybrid. An even number of electrons was relaxed without spin, and then tested for a lower magnetic state in r²SCAN, but in the hybrids only at saddles with a narrow gap. \"HSE06, relaxed\" is no single point, but has each structure converged again in HSE06. At each charge DFT relaxed starting structures about the site, and for a full shell that stayed there a learned potential proposed more. The lowest form at the site was taken, which needn't be the lowest in the cell. Where hops were searched, it then settled, step by step, into any lower minimum that it reaches with its electrons kept, either over less than 0.2 eV or, if that minimum is no hop away, by a way no higher than its lowest hop. Values are for the settled form unless they say otherwise. H was searched throughout one sphere, of radius 3.5 Å about an O, so its forms lie at different places. At +1 it's a hydroxyl. At −1 it was searched as H⁻ on metal, and separately as a hydroxyl beside two electrons that metals trap within 4.2 Å of the H, and a level takes the lower of those in each method unless it says otherwise. That second search mostly began by drawing two metals together as the O between them made way. It had no learned potential, hops or settling, so how fast its form arises is unknown, and charge 0 wasn't started from it. A formation energy has the Fermi level at the conduction edge, counts O from ½O₂ and H from ½H₂ at rest, and has Kumagai and Oba's correction for a charge's images. A level (q/q′) is the Fermi level at which those charges tie. Levels are counted from the same method's conduction edge in the perfect cell, with its atoms at rest, so a negative one is in the gap and a positive one in the band. That edge is at Γ, from a 2×2×2 mesh. Electrons that spread over more than a quarter of the atoms are the band's, and give no value. Atoms' shares and charges, lengths and harmonic wavenumbers are r²SCAN's. A free energy adds the ideal gas and three modes for each atom that comes or goes, and no other change in the film's vibrations or edges. To see whether the glass itself had relaxed, each full shell's form was undone, with any missing O put back in the best of up to 25 holes. A form one hop away wasn't, and may include such a gain. It's the end of one of the lowest few hops, and others may end lower. In, Ga and Zn count as bonded to O within 2.65, 2.35 and 2.5 Å, and to H within 2.45, 2.2 and 2.25. A bond to O is broken or made if it passes that by 0.15 Å on both sides. Coordinates are in Å from the O, the vacant site, the H or the middle of two H.", "film's_making": "The film is modelled by 8 cubic, periodic and stoichiometric cells of 168 atoms, with no surface and no hydrogen of their own. A learned potential cooled each from a melt, at 3 K/ps from 1,900 to 700 K, at no pressure. r²SCAN relaxed the cells to zero pressure, though a cube keeps a shear stress of about 1 GPa, and aged them: it put a vacancy (neutral, and +2) or a proton at each O, or a hydride beside each metal atom, relaxed, undid that and relaxed again, and kept any form that was over 0.04 eV lower with no O–O or metal–metal bond. A wider search can still find lower ones. A sputtered or ALD film isn't made so, and its structure may differ.", "known_errors": "At 34 sites r²SCAN's search was repeated with twice the effort and another seed. Of their 60 forms, 49 kept their energy within 0.05 eV. Seven came out lower, by up to 0.4 eV (about 30% of r²SCAN's gap), and four higher, by up to 0.75. Forms in five compositions were relaxed again in cells eight times as large, in r²SCAN at the lower cutoff and with no new search. Some bare vacancies then gave their electrons to the band, and fell by 0.4 to 1.5 eV (30% of r²SCAN's gap or more), so the small cell can hold forms that a film wouldn't. They were all three neutral ones whose filled level lay within 0.3 eV of the conduction edge, three of 13 from there to 0.7, and seven of nine at +1 within 0.6, but none of 13 deeper forms. With electrons kept at the defect, 39 levels moved by 0.05 eV (root mean square; 4% of that gap), and 81 formation energies by 0.06, but 20 others, in which more than five atoms move over 0.5 Å, by 0.18 (15%). At the same structures, 16 r²SCAN levels differed in VASP by 0.04 eV, and 40 formation energies by 0.07 (root mean squares; 3 and 5% of the gap). From each method's conduction edge, 29 levels lay on average 0.57 eV higher in r²SCAN than in the RPA with G₀W₀'s edge, and 0.40 higher in HSE06 (19 and 14% of G₀W₀'s gap). DD-PBE0's and HISS's differed from the RPA's by 2 and 5% of it (root mean squares), though their gaps are 17% wider. Those tests were made before the hydroxyl was searched at −1. With about twice the starts its energy stayed within 0.05 eV at 17 of 24 sites, fell at six, by up to 0.3 eV (about 25% of r²SCAN's gap), and rose at one, by 0.4. A site then also starts from the whole cell's other minima, which lowered about one in eight, by a median of 0.3 eV and up to 1.2. Others may be missed by as much. In cells eight times as large, 20 forms with two electrons trapped beside one H were relaxed again too. Five of the nine whose filled level lay over r²SCAN's conduction edge or within 0.3 eV of it gave them to the band, but none of 11 deeper ones. With their electrons kept, their levels moved by 0.05 eV (root mean square; 3% of r²SCAN's gap). With the hydroxyl, 13 r²SCAN levels differed in VASP by 0.02 eV (2% of the gap), and 11 lay on average 0.57 eV over the RPA's, HSE06's 0.36 over, DD-PBE0's 0.04 under and HISS's 0.06 over (19, 12, 1 and 2% of G₀W₀'s gap). The correction for images puts its whole charge at the H, which by a model of two point charges lowers its level by about 0.02 eV.", "lab_check": "We found no measured thermodynamic level or formation energy of this defect in an amorphous film, so those and their trends with composition are unchecked. r²SCAN and HSE06 make H a shallow donor in crystalline ZnO, In₂O₃ and β-Ga₂O₃, as H or muonium is observed to be, while DD-PBE0 and HISS put its (+1/−1) level 0.3 eV under β-Ga₂O₃'s conduction edge. In dense amorphous InGaZnO₄ each method makes the lowest H⁺ stabler than the lowest H⁻ up to the conduction edge, in all eight cells, and in HSE06 no neutral atom was stable at any of 58 sites, as measured carriers and muons imply. A hydroxyl beside two trapped electrons, which was searched after that check, is stabler than the cell's lowest H⁺ at the edge in one of them in DD-PBE0 and HISS, and in none in r²SCAN or HSE06. With no bar set, H⁻'s filled level there (at the 50 or so sites where it stood out from the valence band) was on average 27% shallower in HSE06 than a measured state that grows with H but may be OH's, and 3 to 6% deeper in HISS and DD-PBE0. Five of hydrogen's harmonic wavenumbers in crystalline ZnO and In₂O₃ were 5.3% from measured ones in r²SCAN (root mean square, with the stretches' anharmonicity taken out), which just misses our bar of 5%. HSE06's gap of amorphous InGaZnO₄ is 21% under measured ones, and DD-PBE0's and HISS's are 8 to 9% over.", "cell": {"atoms": "In24 Ga24 Zn24 O96", "side_Å": 12.86, "film's_density_g/cm³": 5.88}, "site": "cell 1, site 120, an O that was chosen at random, apart from its cell's others", "cell's_gap_eV": {"r²SCAN": 1.43, "HSE06": 2.54, "DD-PBE0": 3.48, "HISS": 3.46, "HSE06, relaxed": 2.58}, "calculated_static_permittivity_in_the_correction": 12.8, "charges": [{"charge": "+1", "starting_structures": "51, of which 14 went to another place or bonding", "hydrogen_is": "a hydroxyl", "hydrogen": [{"nearest_O_Å": 0.97, "next_O_Å": 2.15, "between_those_O_Å": 2.8, "nearest_O's_metals": "Zn at 2.13 Å (5 O), In at 2.21 Å (5 O), In at 2.49 Å (6 O)", "Bader_charge_e": 0.57}], "from_the_chosen_site_Å": 3.58, "film's_change": {"furthest_move": "Zn by 0.36 Å", "bonds_made": "1 Zn–O"}, "atoms_within_3.5_Å_xyz": "H 0.00 0.00 0.00; O 0.75 0.18 0.59; O -0.27 -1.87 -1.01; Zn -1.90 -1.49 -0.09; Zn 1.53 2.00 -0.20; In 1.42 -2.20 0.26; O -2.66 0.36 0.25; In 0.28 1.26 2.46; O -0.20 2.77 -0.94; O 0.59 0.29 -3.10; O 2.72 -1.29 -1.14; Ga 2.28 0.00 -2.43; O -0.86 -0.30 3.21; O -1.59 2.24 1.90; In -2.15 2.65 -0.14; O 2.07 2.16 1.81", "H's_wavenumbers_cm⁻¹": [3669, 820, 684], "formation_energy_eV": {"r²SCAN": -0.84, "HSE06": -0.68, "DD-PBE0": -0.31, "HISS": -0.41, "HSE06, relaxed": -0.65}, "of_which_the_images'_correction_in_r²SCAN_eV": 0.11, "to_add_for_a_free_energy_eV": {"for its H, against 0.05 bar of H₂": {"100 °C": 0.44}}}, {"charge": "0", "searched_without": "any start from the hydroxyl beside trapped electrons, which with one electron may be a form too, and the lowest", "starting_structures": "2, of which 1 gave electrons to the conduction band", "hydrogen_is": "H on metal", "hydrogen": [{"nearest_O_Å": 2.28, "its_metals": "Zn at 1.74 Å (4 O), In at 2.45 Å (5 O)", "Bader_charge_e": -0.16}], "from_the_chosen_site_Å": 2.56, "film's_change": {"furthest_move": "O by 0.15 Å"}, "formation_energy_eV": {"r²SCAN": 2.12, "HSE06": 2.41, "DD-PBE0": 2.43, "HISS": 2.55, "HSE06, relaxed": 2.38}}, {"charge": "−1", "searched_as": "H⁻ on metal", "starting_structures": "45, of which 6 went to another place or bonding and 12 gave electrons to the conduction band", "hydrogen_is": "H on metal", "hydrogen": [{"nearest_O_Å": 2.341, "its_metals": "Zn at 1.82 Å (4 O), In at 2.01 Å (5 O), In at 2.37 Å (5 O)", "Bader_charge_e": -0.5}], "from_the_chosen_site_Å": 3.24, "film's_change": {"furthest_move": "In by 0.42 Å", "bonds_broken": "1 In–O"}, "atoms_within_3.5_Å_xyz": "H 0.00 0.00 0.00; Zn 1.61 0.77 -0.38; In -1.01 -1.69 -0.40; O 1.91 -0.48 1.27; In 0.05 -0.58 2.29; O -2.26 -0.57 0.90; O -1.83 -0.18 -1.73; O 1.26 0.24 -2.24; Ga -0.49 0.75 -2.58; Ga -2.62 0.76 -0.32; O 0.06 -2.53 1.41; O 1.52 2.56 0.33; Zn 1.84 -2.34 0.46; O -0.48 1.35 2.70; O 0.63 -2.71 -1.28; O -2.14 2.36 0.49; In -0.20 2.93 1.44; O -0.81 2.48 -2.09", "H's_wavenumbers_cm⁻¹": [1323, 876, 698], "highest_filled_Kohn–Sham_level_with_over_8%_on_H,_where_near_or_over_the_valence_edge_eV": {"r²SCAN": -0.91, "HSE06": -1.79, "DD-PBE0": -2.69, "HISS": -2.57, "HSE06, relaxed": -1.85}, "formation_energy_eV": {"r²SCAN": 1.53, "HSE06": 1.36, "DD-PBE0": 0.95, "HISS": 1.02, "HSE06, relaxed": 1.31}, "of_which_the_images'_correction_in_r²SCAN_eV": 0.12, "to_add_for_a_free_energy_eV": {"for its H, against 0.05 bar of H₂": {"100 °C": 0.3, "250 °C": 0.42}}}, {"charge": "−1", "searched_as": "a hydroxyl beside two trapped electrons", "starting_structures": "95, of which 45 gave electrons to the conduction band, 11 went to another place or bonding and 1 trapped their charge elsewhere in the film. The structure given was relaxed from a minimum of another search in this cell", "hydrogen_is": "a hydroxyl", "hydrogen": [{"nearest_O_Å": 1.011, "next_O_Å": 1.72, "between_those_O_Å": 2.71, "nearest_O's_metals": "Ga at 1.95 Å (4 O), Zn at 2.15 Å (5 O), In at 2.30 Å (6 O)", "Bader_charge_e": 0.61}], "trapped_electrons": {"of_the_highest_filled_level": "In with 4 O has 22% (and gains 0.67 e), Zn with 3 O has 20% (and gains 0.41 e)", "closest_of_those_metals": "In–Zn at 2.58 Å, against 3.37 in the perfect film"}, "from_the_chosen_site_Å": 3.31, "film's_change": {"furthest_move": "O by 1.57 Å", "move_over_0.5_Å": "8 O, 2 Zn, 1 In and 1 Ga", "bonds_broken": "1 In–O, 3 Ga–O and 3 Zn–O", "bonds_made": "2 In–O, 3 Ga–O and 2 Zn–O"}, "atoms_within_3.5_Å_xyz": "H 0.00 0.00 0.00; O 0.89 -0.13 0.45; O -1.52 0.52 -0.61; Zn 0.41 1.48 1.80; Ga 1.58 -1.93 0.14; Ga -1.06 0.11 -2.36; O 0.62 2.55 -0.02; In 2.10 1.34 -0.84; O 0.71 0.58 -2.56; Ga -0.36 -1.68 2.47; O 1.26 -2.29 -1.57; In -2.77 -1.31 -0.22; O -2.06 -1.47 1.81; O -1.51 1.89 1.99; In -1.55 2.76 -0.20; O 0.55 -2.82 1.35; O -1.65 -1.70 -2.18; O 0.17 -0.08 3.22", "H's_wavenumbers_cm⁻¹": [2846, 1204, 1052], "trapped_electrons'_Kohn–Sham_level_eV": {"r²SCAN": -0.41, "HSE06": -0.98, "DD-PBE0": -1.81, "HISS": -1.46, "HSE06, relaxed": -1.05}, "formation_energy_eV": {"r²SCAN": 0.87, "HSE06": 0.67, "DD-PBE0": 0.28, "HISS": 0.43, "HSE06, relaxed": 0.65}, "relaxed_at_+1,_in_r²SCAN_at_the_lower_cutoff": {"over_the_form_given_at_+1_eV": 1.19, "film's_furthest_atom_from_its_first_place_Å": 1.5}}], "level_(+1/−1)_from_the_conduction_edge_eV": {"r²SCAN": 0.86, "HSE06": 0.68, "DD-PBE0": 0.29, "HISS": 0.42, "HSE06, relaxed": 0.65}, "that_level_with_each_form_at_−1_eV": {"searched as H⁻ on metal": {"r²SCAN": 1.18, "HSE06": 1.02, "DD-PBE0": 0.63, "HISS": 0.72, "HSE06, relaxed": 0.98}, "searched as a hydroxyl beside two trapped electrons": {"r²SCAN": 0.86, "HSE06": 0.68, "DD-PBE0": 0.29, "HISS": 0.42, "HSE06, relaxed": 0.65}}, "stable_charge_at_the_conduction_edge,_before_any_hop": {"r²SCAN": "+1", "HSE06": "+1", "DD-PBE0": "+1", "HISS": "+1", "HSE06, relaxed": "+1"}, "those_methods_agree_on_it": true, "notes": ["At charge +1, it settled outside the places or the bonding that were searched, and the values are for where it went.", "In the second form at −1, the film doesn't go back once the defect is undone, but in r²SCAN stays 0.85 eV over where it began."], "note_on_the_runs": "A run of rough relaxations has up to four, with the time of all and the steps of the longest.", "run_times": ["rough r²SCAN relaxations of a search, in our DFT code, 31 runs (168 to 169 atoms): 45 to 435 s each on 8 vCPUs (AMD EPYC, Intel Xeon).", "relaxations with a learned potential, and not DFT, 2 runs (169 atoms): 3 to 5 s each on one shared H100.", "r²SCAN relaxation and single point, in our DFT code, 6 runs (168 to 169 atoms): 185 to 320 s each on 8 vCPUs (AMD EPYC, Intel Xeon).", "single points in HSE06, DD-PBE0, HISS, with the search for lower states, in our DFT code, 4 runs (168 to 169 atoms): 37 to 91 s each on one H200.", "HSE06 relaxation and single point, in our DFT code, 4 runs (168 to 169 atoms): 20 to 47 s each on one H200.", "r²SCAN force constants by finite differences, in our DFT code, 3 runs (169 atoms): 213 to 367 s each on 8 vCPUs (AMD EPYC).", "the molecule H₂ in each method, in our DFT code (2 atoms): 149 s on 8 vCPUs (AMD EPYC).", "rough r²SCAN relaxations of a search, in our DFT code, 27 runs (168 to 169 atoms): 89 to 1,258 s each on 4 vCPUs (AMD EPYC, Intel Xeon).", "single points in HSE06, DD-PBE0, HISS, with the search for lower states, in our DFT code (169 atoms): 47 s on one H100.", "HSE06 relaxation and single point, in our DFT code (169 atoms): 31 s on one H100.", "single points in r²SCAN, HSE06, DD-PBE0, HISS, with the search for lower states, in our DFT code (168 atoms): 127 s on one H200.", "single points in HSE06, with the search for lower states, in our DFT code (168 atoms): 34 s on one H200."]}